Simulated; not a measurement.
{"formula": "BaGe4O9", "space_group": "P321", "property": "point defect", "of": {"defect": "interstitial O"}, "method": {"name": "DD-RSH-CAM supercell at one k-point, with the atoms held where r²SCAN left them after a search in PBEsol, and corrected for its size", "program": "VASP 6.6.1, with our DFT code for the band gap and the permittivities, and pydefect 0.10.1 for the correction", "known_error": "This sort of defect wasn't checked systematically, but donors' levels deeper than 0.1 eV were 0.4 eV from measured ones on average, and anion vacancies' 0.2 eV."}, "notes": ["Charges from +2 to −2 were calculated, in a supercell of 84 atoms whose images lie 9.5 Å apart. There, at one mean-value k-point, away from Γ, VASP relaxed 18 defect structures with PBEsol, and then, with r²SCAN, the best at each charge that the defect held. A relaxation stops, often at its first step in the second functional, once it is predicted to gain under 4 meV more in the first or 8 meV in the second, and that gain is counted. One that runs out of steps may have up to 50 meV left. The size correction (after Kumagai and Oba) uses a static permittivity of 9.8 to 12.0 by axis.", "Each charge's spin was chosen at a k-point that splits degenerate levels, and in PBEsol unless another came close there, so a higher one may be the true one. Only its likeliest places were calculated, so a lower one may have been missed. Only the nearest neighbours are listed, so longer bonds may be left out.", "The remaining notes are on the crystal's structure and ground state.", "The gap in r²SCAN is typically 20 to 30% too narrow, by our tests."], "caution": "Some of these results are doubtful; see the notes after them.", "values": {"host_band_gap_eV": 7.28, "stable_charges": [2, 1, 0, -2], "transition_levels": [{"charges": "+2/+1", "above_valence_band_eV": 3.19, "below_conduction_band_eV": 4.09}, {"charges": "+1/0", "above_valence_band_eV": 3.24, "below_conduction_band_eV": 4.04}, {"charges": "0/-2", "above_valence_band_eV": 4.82, "below_conduction_band_eV": 2.46}]}, "structure": {"cell": {"a": 11.649, "c": 4.755}, "sites": [["Ba", "3e", 0.332, 0, 0], ["Ge", "1a", 0, 0, 0], ["Ge", "2d", "1/3", "2/3", 0.1011], ["Ge", "3f", 0.821, 0, 0.5], ["Ge", "6g", 0.1498, 0.6625, 0.5916], ["O", "3f", 0.5179, 0, 0.5], ["O", "6g", 0.0636, 0.1519, 0.2352], ["O", "6g", 0.1115, 0.7868, 0.6916], ["O", "6g", 0.182, 0.5885, 0.8753], ["O", "6g", 0.2501, 0.5137, 0.3256]], "relaxed_in": "r²SCAN", "starting_structure": "a calculated one from the Materials Project"}, "ground_state": {"method": "r²SCAN", "program": "our DFT code", "energy_above_hull_meV_per_atom": 0, "magnetic_order": "none"}, "notes_on_the_results": {"notes": ["VASP then ran DD-RSH-CAM on five of the defect's structures and on the perfect cell, with the atoms held. Those are the states that were stable in r²SCAN or might become so, and the hybrid hasn't tested any other charge. The valence-band top is the perfect cell's highest level, moved by r²SCAN's step from its k-point to the true top, and the gap of 7.3 eV is DD-RSH-CAM's by our DFT code. DD-RSH-CAM's share of exact exchange falls from 100% at short range to 31% at long range, which is the inverse of the crystal's electronic permittivity, and is half way between at 0.3 Å.", "As the Fermi level rises through the gap, the defect's charge goes from +2 to +1, then 0, then −2. (+2/+1) lies 3.19 eV above the valence-band top and 4.09 eV below the conduction-band bottom. (+1/0) lies 3.24 eV above the valence-band top and 4.04 eV below the conduction-band bottom. (0/−2) lies 4.82 eV above the valence-band top and 2.46 eV below the conduction-band bottom. It takes more than one electron at once (negative U), and there the charge −1 lies 0.29 eV higher.", "Counting from the valence-band top, the study from r²SCAN's energies, in HSE06's gap of 5.2 eV, has (+2/+1) at 1.51 eV; (+1/0) at 1.71 eV; (0/−2) at 3.16 eV. That puts (+2/+1) 3.69 eV, (+1/0) 3.48 eV and (0/−2) 2.04 eV below HSE06's conduction-band bottom.", "At a charge of −2, it has 2 Ge at 1.92 Å and 2 Ba at 2.69 Å, and 2 O atoms have moved 0.8 Å away from it. At a charge of 0, it has 1 O at 1.48 Å. At a charge of +1, with one unpaired electron and 92% of the atoms' spin on two O, it has 1 O at 1.34 Å. At a charge of +2, with two unpaired electrons and 95% of the atoms' spin on two O, it has 1 O at 1.24 Å, and 2 Ge atoms have moved 0.7 Å away from it.", "At a charge of +2, DD-RSH-CAM leaves a force of 4.5 eV/Å, net of any in the perfect cell, on an atom, so that state might gain up to some tenths of an eV by relaxing.", "The charge +1 is stable by only 0.03 eV, which is within this method's error, so it may not be stable at all. In our tests on nine oxides of Zn, Cd or main-group metals, DD-RSH-CAM's gap was always wider than the measured one, by 0.7 eV on average. So this gap may be too wide, and levels may lie nearer one edge or both than is given.", "The remaining notes are on the crystal's structure and ground state.", "The crystal's relaxation began in space group P3 with 42 atoms in the primitive cell, and ended within 0.03 Å of the higher symmetry of space group P321."]}, "run_times": {"this_property": ["Our DFT code, r²SCAN DFPT permittivity and Born charges with their ground state (42 atoms, 20 k-points, further k-points of its own for the field's response): 2.8 min on 16 vCPUs (AMD EPYC).", "Our DFT code, RPA@r²SCAN dielectric matrix at one q-point with its ground state (42 atoms, 2 k-points, 2,331 empty bands, 100 eV screening cutoff): 2.6 min on 16 vCPUs (AMD EPYC).", "Our DFT code, DD-RSH-CAM single point (42 atoms, 16 k-points): 4.3 min on 16 vCPUs (AMD EPYC).", "Our DFT code, DD-RSH-CAM's screened stand-in single point with band energies (42 atoms, 16 k-points, bands at 2 k-points): 5.4 min on 16 vCPUs (AMD EPYC).", "Our DFT code, r²SCAN single point (42 atoms, 20 k-points): 30 s on 4 vCPUs (AMD EPYC).", "Our DFT code, r²SCAN single point (42 atoms, 81 k-points): 27 s on 16 vCPUs (AMD EPYC).", "Our DFT code, HSE06 single point with band energies (42 atoms, 16 k-points, bands at 2 k-points): 5.9 min on 16 vCPUs (AMD EPYC).", "Our DFT code, r²SCAN single point with band energies (42 atoms, 45 k-points, bands at 4 k-points): 21 s on 16 vCPUs (AMD EPYC).", "Our DFT code, r²SCAN DFPT Γ-point phonons, permittivity and Born charges with their ground state (42 atoms, 20 k-points, further k-points of its own for the field's response): 5.1 min on 16 vCPUs (AMD EPYC).", "pydefect, finite-size charge corrections, 21 runs: 2 to 3 s each on 4 vCPUs (AMD EPYC), summing to 50 s.", "Its runs, timed or not, include those on the perfect crystal, and the semilocal search for the defect's structures."]}}